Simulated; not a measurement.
{"formula": "Fr3NpF6", "space_group": "C2/m", "property": "effective masses", "method": {"name": "r²SCAN without spin–orbit coupling or phonons, as the bare bands' conductivity masses, averaged over each edge's carriers at 300 K", "program": "The DFT code and BoltzTraP2 26.3.1"}, "notes": ["A carrier's mass is the harmonic mean over directions.", "The distance to the next band is the least at one k-point, among the states within 0.1 eV of the edge.", "A density-of-states mass is that of one band with both spins which would hold as many carriers.", "The moments are held in their order, which a real crystal may have lost at 300 K. Another order, even of nearly the same energy, can halve or double a heavy mass.", "Values are capped at 50 mₑ. A heavier mass is only rough, and the interpolation's noise can make it far too light.", "In reality an actinide's 5f bands are much changed by spin–orbit coupling and by correlation, which are left out, so the figures for any edge that is made of them are only a rough guide.", "Coordinates of k are in the reciprocal axes of the conventional cell.", "The remaining notes are on the crystal's structure and ground state.", "Rough estimates, from structures that learned potentials relaxed, put some other structures of this formula higher, and DFT didn't calculate them.", "Nearly all the compounds of Fr from which the hull is built are copies of like elements' compounds, so a missing competing phase is likelier than usual.", "A partly filled 5f shell has several states in r²SCAN, and a calculation can end in one that is up to 0.1 eV per atom above the lowest, with another gap and another ranking of the magnetic orders.", "The ground state's moments on neptunium are the spins alone, without the orbital moments that spin–orbit coupling brings. The real moments on neptunium, and their order, may be quite different, or they may vanish.", "r²SCAN puts the filled 5f levels of neptunium too high and the empty ones too low, so the real gap may be much wider than r²SCAN's, as it was by 1.5 to 2 eV in our tests of three dioxides.", "The ground state's two gaps alone don't show whether spin–orbit coupling has inverted the bands.", "With spin–orbit coupling a gap in r²SCAN is usually too narrow, unless the bands are inverted, so it needn't be nearer the real one than the gap without.", "r²SCAN can choose the wrong magnetic order, or give one to a crystal that really has none."], "caution": "Some of these results are doubtful; see the notes after them.", "structure": {"cell": {"a": 12.357, "b": 7.093, "c": 7.328, "beta": 124.05}, "sites": [["Fr", "2a", 0, 0, 0], ["Fr", "4i", 0.2468, 0, 0.7291], ["Np", "2d", 0, 0.5, 0.5], ["F", "4i", 0.2901, 0, 0.1844], ["F", "8j", 0.0685, 0.2759, 0.356]], "relaxed_in": "r²SCAN", "starting_structure": "a guess, made by putting other elements into another crystal's structure, with its cell estimated from like compounds, by learned potentials and a fit to DFT's volumes"}, "values": {"electron_mass_mₑ": 0.42, "electron_masses_by_direction_mₑ": {"at 9° from the normal to the bc plane": 0.39, "along b": 0.42, "at 9° from c": 0.47}, "electron_density_of_states_mass_mₑ": 0.27, "effective_density_of_conduction_states_at_300_K_per_cm3": 3.6e+18, "conduction_bottom_at": "Γ", "distance_to_the_next_conduction_band_of_its_spin_eV": 1.12, "distance_to_the_conduction_bottom_of_the_other_spin_eV": 0.07, "hole_mass_mₑ": "over 50", "hole_masses_by_direction_mₑ": {"at 8° from the normal to the bc plane": "over 50", "along b": "over 50", "at 8° from c": "over 50"}, "hole_density_of_states_mass_mₑ": 20, "effective_density_of_valence_states_at_300_K_per_cm3": 2.3e+21, "valence_top_at": "zone-boundary point k = (1, 0, 0)", "distance_to_the_next_valence_band_of_its_spin_eV": 0.18, "distance_to_the_valence_top_of_the_other_spin_eV": "over 3"}, "ground_state": {"method": "r²SCAN", "program": "dft", "energy_above_hull_meV_per_atom": 9, "magnetic_order": "ferromagnetic", "kind_of_order_is_decided_in_this_method": false}, "notes_on_the_results": {"notes": ["Spin–orbit coupling, which is left out, takes much of r²SCAN's gap, so the real masses may be far from these, and even several times lighter.", "Holes, whose edge lies at the zone-boundary point k = (1, 0, 0): 210 mₑ at 8° from the normal to the bc plane, 530 along b and 870 at 8° from c, with a harmonic mean of 380. Their density-of-states mass, that of one band with both spins which would hold as many carriers as all their valleys do, is 20.5 mₑ. At the edge's own wavevector, the next band of its spin lies 0.20 eV lower. Among the states within 0.1 eV of the edge, that vertical distance falls to about 0.18 eV. The other spin's edge lies about 5.36 eV lower.", "The gap of these bands, 0.51 eV, is well under HSE06's, 1.76, so their edges may be other states than the real ones, or have other shapes.", "The remaining notes are on the crystal's structure and ground state.", "The magnetic order is undecided, since the lowest states are too close to rank with confidence. The spins lie 7.1 Å or more apart and hardly couple, so they would be paramagnetic at all but the lowest temperatures."], "on_the_method": {"known_error": "We have no test on magnets or on bands as narrow as its holes', whose masses depend strongly on the functional, and whose real carriers often hop as small polarons."}}, "run_times": {"this_property": ["r²SCAN single point with band energies, 6 runs (10 atoms, 144 k-points, spin-polarised): from 46 s (bands at 19 k-points) to 2.1 min (bands at 320 k-points) on 16 vCPUs (Intel Xeon), summing to 7.2 min.", "BoltzTraP2, band interpolation and Boltzmann transport (10 atoms, 6 bands, 243 irreducible k-points): 17 s on 4 vCPUs (Intel Xeon).", "Together these used 1.9 vCPU-hours."]}}